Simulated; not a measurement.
{"material": "amorphous Si₉₃Sr₇ oxynitride with 78% N", "family": "silicate glasses and oxynitrides", "design": {"base": "Si", "second": "Sr", "second_percent": 7, "third": null, "third_percent": 0, "fourth": null, "fourth_percent": 0, "nitrogen": 78}, "nominal_atomic_percent": {"N": 45.34, "O": 12.79, "Si": 38.94, "Sr": 2.93}, "method": "One cell of this glass, which learned potentials quenched from the melt and DFT then relaxed. One cell's values scatter about the glass's. Springs kept the hot anions from pairing. So fast a quench leaves more disorder than a real glass has, and the composition may really crystallise or unmix. VASP then calculated the cells in r²SCAN+rVV10 at one k-point, without spin. A cell counts as relaxed if no force is over 0.15 eV/Å. A learned potential proposes how the ions follow a strain or a field, and directions in which it slides are pinned. That can leave one cell's modulus a fifth too high. The moduli are Voigt's averages, an upper bound. Neighbours are counted within 1.32 times the cation's usual distance to its three nearest anions, and their means are over the cations. The mean bond length averages each kind of bond's median. The formation energy is from the elements' crystals and molecules, whose runs had their own cutoff and k-meshes, with no correction. The electrons' responses are plain r²SCAN's. The spectrum is of independent electrons on a finer mesh, with the empty bands raised by HSE06's shift. Tauc's line is fitted where α is 30,000 to 200,000 per cm, and no gap is given where it ends well below the cells' lowest transitions. The index is at 633 nm, from ε∞ in a finite field, with that spectrum's dispersion.", "check_against_measurements": {"summary": "Against measurements on dense films and bulk glasses of oxides and oxynitrides, this method's mean error, and its root-mean-square error in a change, were: density 1% low and 5% (45 cases); Young's modulus 18% low and 21% (29 cases); index 1% high and 3% (34 cases); dielectric constant κ 3% low and 37% (76 cases); Tauc gap 13% low and 23% (31 cases, and 1 with no value). Over amorphous materials of all sorts, they were 1% high and 2% for 50 bond lengths, and 1% high and 13% for 53 coordination numbers. No formation energy or thermal conductivity was compared.", "properties": {"density": {"bar": "met", "least_change_taken_as_resolved": "12%"}, "Young's modulus": {"bar": "missed, with an error in a change of 21% (23% among films), against a bar of 11% and 64% for predicting no change", "least_change_taken_as_resolved": "26%"}, "refractive index": {"bar": "missed, with an error in a change of 4.1% among films, against a bar of 3.5% and 19% for predicting no change", "least_change_taken_as_resolved": "7%"}, "dielectric constant κ": {"bar": "missed, with an error in a change of 37% (45% among films), against a bar of 15% and 90% for predicting no change", "least_change_taken_as_resolved": "45%"}, "Tauc gap": {"bar": "missed, with an error in a change of 23%, against a bar of 9% and 39% for predicting no change", "least_change_taken_as_resolved": "26%"}, "mean bond length": {"bar": "missed, with an error in a change of 2.7% among films, against a bar of 2% and 22% for predicting no change", "least_change_taken_as_resolved": "4%"}, "mean coordination number": {"bar": "missed, with an error in a change of 13% (15% among films), against a bar of 10% and 69% for predicting no change", "least_change_taken_as_resolved": "17%"}}}, "atoms_in_the_cell": {"N": 46, "O": 12, "Si": 39, "Sr": 3}, "density_g_per_cm3": 3.155, "youngs_modulus_gpa": 222.077, "mean_coordination": 4.333, "mean_bond_length_angstrom": 1.854, "formation_energy_ev_per_atom": -1.484, "static_dielectric_constant": 9.076, "refractive_index": 1.945, "tauc_gap_ev": 5.171, "bulk_modulus_gpa": 151.644, "shear_modulus_gpa": 88.412, "electronic_dielectric_constant": 3.686, "hse06_gap_between_levels_at_gamma_ev": 4.531, "failures": [], "structure_from_the_learned_potential": {"cubic_cell_side_angstrom": 10.497, "positions_angstrom": {"N": [[9.642, 3.308, 6.297], [6.682, 7.804, 4.817], [4.468, 4.843, 1.057], [0.736, 8.842, 1.115], [9.564, 3.204, 0.776], [8.676, 10.448, 0.022], [2.255, 9.15, 3.479], [6.171, 3.576, 7.246], [4.684, 0.313, 3.204], [0.587, 7.266, 4.354], [4.006, 2.148, 1.124], [3.213, 3.756, 6.103], [6.501, 6.021, 2.749], [2.73, 5.343, 8.017], [0.114, 5.879, 7.264], [0.732, 9.656, 9.261], [1.936, 3.809, 1.357], [5.276, 10.18, 8.186], [0.717, 4.596, 4.203], [8.449, 4.316, 8.648], [3.543, 8.968, 10.148], [7.799, 0.987, 2.291], [1.353, 6.987, 9.954], [9.839, 1.939, 8.794], [9.386, 2.377, 3.449], [1.367, 8.312, 6.898], [2.499, 6.375, 5.423], [1.645, 1.003, 2.019], [4.19, 7.978, 4.161], [7.956, 5.737, 6.302], [8.903, 7.296, 3.373], [6.447, 8.576, 9.691], [0.472, 4.519, 9.674], [8.137, 10.257, 7.869], [5.1, 5.913, 6.187], [10.493, 5.805, 1.743], [5.813, 0.192, 0.54], [9.15, 8.568, 5.822], [9.169, 7.752, 10.441], [3.654, 2.992, 9.093], [3.242, 3.473, 3.404], [0.031, 0.399, 6.728], [8.068, 0.555, 5.161], [7.143, 3.737, 2.027], [7.175, 8.606, 1.778], [10.071, 9.982, 3.455]], "O": [[7.255, 1.931, 9.267], [2.705, 6.282, 2.695], [4.387, 8.201, 6.848], [2.636, 10.441, 7.731], [1.487, 2.606, 7.699], [7.002, 7.915, 7.329], [6.83, 6.198, 0.193], [6.524, 4.056, 4.712], [1.146, 2.339, 4.958], [8.873, 4.839, 3.857], [4.041, 10.376, 5.575], [6.019, 3.897, 10.034]], "Si": [[7.307, 4.689, 3.444], [9.933, 9.326, 10.355], [1.006, 6.946, 6.101], [8.949, 10.238, 6.324], [5.108, 7.501, 5.469], [1.156, 5.774, 8.691], [4.436, 3.415, 10.469], [7.221, 7.522, 3.168], [7.86, 7.457, 6.015], [9.196, 4.837, 7.105], [7.369, 10.254, 1.22], [6.222, 5.071, 1.276], [1.1, 10.018, 2.577], [2.817, 3.553, 7.791], [5.051, 9.66, 9.874], [3.99, 9.781, 7.096], [8.471, 2.611, 1.995], [0.027, 2.077, 7.173], [10.222, 3.27, 4.627], [0.412, 4.342, 0.923], [10.158, 5.92, 3.496], [3.132, 4.804, 2.202], [6.94, 3.436, 8.68], [8.497, 0.912, 9.08], [7.463, 7.714, 0.294], [3.813, 9.654, 4.03], [0.113, 7.129, 0.71], [3.453, 5.441, 6.382], [2.551, 2.386, 2.169], [6.444, 4.819, 6.196], [1.104, 9.767, 7.518], [6.781, 9.278, 8.155], [8.855, 0.748, 3.7], [9.809, 8.448, 4.218], [1.917, 8.627, 10.142], [2.141, 3.651, 4.721], [2.523, 7.392, 3.951], [9.61, 3.478, 9.562], [4.854, 0.865, 1.719]], "Sr": [[5.766, 1.737, 5.284], [4.732, 6.582, 9.105], [1.893, 1.416, 9.897]]}}, "structure_relaxed_by_dft": {"cubic_cell_side_angstrom": 10.492, "positions_angstrom": {"N": [[9.627, 3.316, 6.293], [6.677, 7.81, 4.81], [4.46, 4.839, 1.053], [0.727, 8.838, 1.104], [9.569, 3.192, 0.779], [8.669, 10.446, 0.03], [2.254, 9.146, 3.46], [6.161, 3.578, 7.25], [4.668, 0.345, 3.214], [0.601, 7.27, 4.349], [4.0, 2.144, 1.115], [3.218, 3.748, 6.095], [6.502, 6.003, 2.74], [2.733, 5.333, 8.014], [0.12, 5.883, 7.257], [0.728, 9.661, 9.251], [1.935, 3.807, 1.358], [5.269, 10.175, 8.175], [0.718, 4.598, 4.198], [8.447, 4.319, 8.644], [3.533, 8.989, 10.151], [7.787, 0.977, 2.304], [1.359, 6.984, 9.946], [9.835, 1.934, 8.783], [9.376, 2.368, 3.457], [1.412, 8.303, 6.922], [2.502, 6.37, 5.417], [1.635, 1.006, 2.003], [4.183, 7.982, 4.169], [7.95, 5.736, 6.295], [8.891, 7.279, 3.396], [6.442, 8.567, 9.685], [0.466, 4.526, 9.672], [8.137, 10.246, 7.876], [5.103, 5.908, 6.171], [10.487, 5.806, 1.744], [5.81, 0.184, 0.551], [9.16, 8.557, 5.832], [9.162, 7.748, 10.426], [3.661, 2.978, 9.08], [3.247, 3.474, 3.404], [0.034, 0.397, 6.712], [8.055, 0.539, 5.166], [7.14, 3.72, 2.016], [7.172, 8.588, 1.774], [10.063, 9.971, 3.451]], "O": [[7.256, 1.941, 9.274], [2.705, 6.286, 2.684], [4.379, 8.19, 6.853], [2.631, 10.463, 7.73], [1.48, 2.621, 7.696], [6.994, 7.915, 7.313], [6.832, 6.188, 0.19], [6.529, 4.038, 4.711], [1.136, 2.346, 4.966], [8.875, 4.823, 3.855], [4.034, 10.361, 5.571], [6.017, 3.907, 10.037]], "Si": [[7.304, 4.671, 3.434], [9.923, 9.325, 10.344], [1.015, 6.952, 6.102], [8.945, 10.225, 6.328], [5.107, 7.503, 5.471], [1.163, 5.773, 8.686], [4.432, 3.41, 10.462], [7.208, 7.51, 3.166], [7.86, 7.454, 6.003], [9.192, 4.842, 7.105], [7.363, 10.242, 1.227], [6.221, 5.052, 1.264], [1.094, 10.015, 2.568], [2.823, 3.549, 7.782], [5.048, 9.657, 9.87], [3.977, 9.774, 7.099], [8.467, 2.597, 1.998], [0.029, 2.077, 7.155], [10.199, 3.285, 4.623], [0.414, 4.344, 0.924], [10.162, 5.918, 3.495], [3.13, 4.806, 2.202], [6.941, 3.445, 8.682], [8.492, 0.913, 9.082], [7.464, 7.704, 0.287], [3.807, 9.655, 4.018], [0.108, 7.121, 0.703], [3.457, 5.436, 6.371], [2.555, 2.382, 2.173], [6.443, 4.814, 6.19], [1.105, 9.768, 7.515], [6.774, 9.269, 8.15], [8.845, 0.741, 3.707], [9.804, 8.444, 4.22], [1.911, 8.629, 10.132], [2.143, 3.648, 4.715], [2.521, 7.396, 3.947], [9.605, 3.473, 9.559], [4.856, 0.871, 1.72]], "Sr": [[5.748, 1.734, 5.291], [4.751, 6.561, 9.091], [1.879, 1.43, 9.893]]}}, "run_times": ["melt and quench on the learned potential PET-MAD-S 1.6 (with VASP's single points, to correct its pressure), 6 runs (98 to 101 atoms): 2,548 to 4,538 s each on 4 vCPUs (Intel Xeon).", "r²SCAN+rVV10 relaxation in VASP, 6 runs (98 to 101 atoms): 161 to 359 s each on 16 vCPUs (AMD EPYC, Intel Xeon).", "r²SCAN response to a field in VASP, 4 runs (98 to 100 atoms): 556 to 1,049 s each on 16 vCPUs (AMD EPYC, Intel Xeon).", "r²SCAN+rVV10 force constants in VASP, 4 runs (98 to 100 atoms): 332 to 570 s each on 16 vCPUs (AMD EPYC, Intel Xeon).", "r²SCAN+rVV10 elastic constants in VASP, 6 runs (98 to 101 atoms): 431 to 634 s each on 16 vCPUs (AMD EPYC, Intel Xeon).", "HSE06 levels in VASP, 4 runs (98 to 100 atoms): 94 to 186 s each on 16 vCPUs (AMD EPYC, Intel Xeon).", "r²SCAN optical spectrum in VASP, 4 runs (98 to 100 atoms): 262 to 375 s each on 16 vCPUs (AMD EPYC, Intel Xeon)."]}